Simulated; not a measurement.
{"formula": "BaV2O6·H2O", "space_group": "P2_12_12_1", "property": "the elastic constants, and the bulk, shear and Young's moduli", "method": {"name": "small strains, starting from the crystal as relaxed in vdW-DF-cx", "program": "VASP 6.6.1", "run_in": "vdW-DF-cx", "as_run": ["VASP strained the relaxed crystal, in vdW-DF-cx."], "by_quantity": ["bulk modulus: vdW-DF-cx, Hill's mean"], "in_general": "The cell is strained slightly along each independent direction, its atoms are relaxed, and the elastic constants are read from the stresses, in the ground state's own method and magnetic order. The moduli are Hill's means for a dense polycrystal at 0 K. They say how a perfect crystal gives at first, and nothing of when it yields or breaks. Our DFT code, VASP or ABINIT gives the forces and stresses, and our own scripts fit the constants to them. Outside our DFT code they also relax the atoms, and they correct VASP's stress for its cutoff."}, "notes": ["VASP strained the relaxed crystal, in vdW-DF-cx."], "values": {"bulk_modulus_in_GPa": 34, "shear_modulus_in_GPa": 18, "Young's_modulus_in_GPa": 46}, "structure": {"cell": {"a": 7.34, "b": 8.97, "c": 9.778}, "sites": [["Ba", "4a", 0.2351, 0.1056, 0.4721], ["V", "4a", 0.0316, 0.7713, 0.6773], ["V", "4a", 0.2189, 0.4956, 0.4905], ["O", "4a", 0.0059, 0.2362, 0.6593], ["O", "4a", 0.0532, 0.5948, 0.5911], ["O", "4a", 0.0971, 0.3797, 0.3938], ["O", "4a", 0.0994, 0.8587, 0.3423], ["O", "4a", 0.144, 0.607, 0.0843], ["O", "4a", 0.1591, 0.3757, 0.8862], ["O", "4a", 0.2173, 0.8744, 0.6712], ["H", "4a", 0.0149, 0.8695, 0.2637], ["H", "4a", 0.1541, 0.7595, 0.333]], "relaxed_in": "vdW-DF-cx", "starting_structure": "one from the Crystallography Open Database (Avtamonova et al., Izvestiya Akademii Nauk SSSR, Neorganicheskie Materialy, 1988), to which we added H by geometry"}, "notes_on_the_results": {"notes": ["Elastic constants in GPa (atoms relaxed under strains of about 1%, x along a and y in the plane of a and b): C₁₁ = 62.2, C₁₂ = 30.0, C₁₃ = 22.8, C₂₂ = 78.8, C₂₃ = 24.3, C₃₃ = 34.1, C₄₄ = 15.4, C₅₅ = 20.9, C₆₆ = 26.3.", "A polycrystal, by Hill's mean: bulk modulus 33.8 GPa, shear modulus 18.0 GPa, Young's modulus 45.8 GPa, Poisson's ratio 0.27."]}, "run_times": {"this_calculation": ["The learned potential PET-OMat, finite-difference Hessian to precondition DFT's relaxation, 7 runs (48 atoms): 24 to 40 s each on 4 vCPUs (AMD EPYC), summing to 4.3 min.", "VASP, vdW-DF-cx relaxation in a fixed cell for the elastic constants, 7 runs (48 atoms, 36 k-points): from 43 min (7 steps) to 77 min (8 steps) on 32 vCPUs, summing to 6.7 h.", "Together these used 214 vCPU-hours."]}}